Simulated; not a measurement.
{"formula": "WO2Cl2", "space_group": "Pmc2_1", "property": "Pockels effect", "method": {"name": "r²SCAN perturbation theory for χ⁽²⁾, the Raman tensors and the Born charges, and r²SCAN+rVV10 finite displacements for the vibrations at Γ, in a clamped cell at 0 K and at low optical frequency", "program": "The DFT code, with our own scripts for combining those by Veithen, Gonze and Ghosez's formula", "known_error": "In our tests on ten bulk crystals with gaps over 1.5 eV in r²SCAN, a main entry was typically 16% from the measured one and 0.6 to 1.3 times it, but three or four times off against films of AlN and GaN, and other entries were rougher."}, "notes": ["r is in Voigt's notation, with x, y and z along a, b and c. Symmetry gives the entries that aren't listed, and all change sign in the inverted crystal.", "Each largest value is over all polarisations of the light and directions of the field. The field's sense, which isn't given, is the one that makes r positive, and its parts' signs follow that.", "A field E changes the refractive index n by −n³rE/2.", "The values leave out spin–orbit coupling.", "The remaining notes are on the crystal's structure and ground state.", "The gap in r²SCAN+rVV10 is typically 20 to 30% too narrow, by our tests."], "caution": "The crystal's structure or ground state is in some doubt; see the notes after the results.", "values": {"largest_r_pm_per_V": 28.1, "largest_n3r_pm_per_V": 206, "largest_n3r_over_the_permittivity_along_the_field_pm_per_V": 23.3, "of_the_largest_r": {"light_polarised": "along c", "field": "along c", "electrons_part_pm_per_V": 3.87, "ions_part_pm_per_V": 24.2, "clamped_permittivity_along_the_field": 8.93, "vibrations_that_give_most": [{"frequency_cm-1": 710, "part_pm_per_V": 7.75, "kinetic_energy": "95% on O"}, {"frequency_cm-1": 125, "part_pm_per_V": 6.55, "kinetic_energy": "74% on Cl and 22% on W"}, {"frequency_cm-1": 271, "part_pm_per_V": 5.95, "kinetic_energy": "91% on O"}]}, "of_the_largest_n3r_over_the_permittivity": {"light_polarised": "along c", "field": "at θ = 29° from z and φ = 0° from x", "refractive_index": 1.944, "r_pm_per_V": 24.5, "electrons_part_pm_per_V": 3.37, "ions_part_pm_per_V": 21.1, "clamped_permittivity_along_the_field": 7.72, "vibrations_that_give_most": [{"frequency_cm-1": 710, "part_pm_per_V": 6.76, "kinetic_energy": "95% on O"}, {"frequency_cm-1": 125, "part_pm_per_V": 5.71, "kinetic_energy": "74% on Cl and 22% on W"}]}, "r_pm_per_V": {"r33": 28.1, "r13": 3.79, "r51": 0.87, "r42": 0.69, "r23": 0.19}, "electrons_parts_pm_per_V": {"r33": 3.87, "r13": 0.56, "r51": 0.47, "r42": 0.22, "r23": 0.23}, "ions_parts_pm_per_V": {"r33": 24.2, "r13": 3.23, "r51": 0.39, "r42": 0.47, "r23": -0.04}, "refractive_indices_for_light_polarised": {"along a": 1.785, "along b": 1.884, "along c": 1.944}}, "structure": {"cell": {"a": 7.978, "b": 3.865, "c": 7.623}, "sites": [["W", "2a", 0, 0.0554, 0], ["O", "2a", 0, 0.0071, 0.2308], ["O", "2a", 0, 0.4925, 0.483], ["Cl", "4c", 0.2838, 0.0165, 0.4664]], "relaxed_in": "r²SCAN+rVV10", "starting_structure": "a calculated one from the Materials Project"}, "ground_state": {"method": "r²SCAN+rVV10", "program": "dft", "energy_above_hull_meV_per_atom": 17, "magnetic_order": "none"}, "notes_on_the_results": {"notes": ["The electrons' response keeps r²SCAN's own gap, which is about 2.5 eV on its k-mesh, though a mesh can miss the band edges. The cell is clamped, as above its acoustic resonances, so the part that a piezoelectric strain adds is left out.", "The product n³r is largest for about the same light and field as r.", "The remaining notes are on the crystal's structure and ground state.", "The crystal lies 17 meV per atom above another structure of this formula, one from our own calculations in space group Cc."]}, "run_times": {"this_property": ["r²SCAN DFPT Raman tensors and χ⁽²⁾ with their ground state (10 atoms, 54 k-points, further k-points of its own for the field's response): 1.7 min on 16 vCPUs (AMD EPYC).", "r²SCAN+rVV10 finite-difference Γ-point phonons with their ground state (10 atoms, 72 k-points): 45 s on 16 vCPUs (AMD EPYC).", "r²SCAN DFPT permittivity and Born charges with their ground state (10 atoms, 72 k-points, further k-points of its own for the field's response): 21 s on 16 vCPUs (AMD EPYC).", "Together these used 45 vCPU-minutes."]}}